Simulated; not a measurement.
{"formula": "Y2Ru2Al", "space_group": "Cmce", "property": "optical response and colour of a metal", "method": {"name": "r²SCAN", "program": "dft", "known_error": "In our tests on 21 metals, its reflectance near 633 nm missed the measured one by 4 percentage points in the median, but by 19 to 28 in copper, TiN and AuAl₂, and in an earlier test by 38 in VN."}, "notes": ["The spectrum is that of independent particles, without local fields or spin–orbit coupling. The free electrons' damping isn't calculated, but taken as 0.1 eV. The transitions between bands are smeared by 0.1 eV, and their lifetimes, which would smooth peaks and dips, are left out.", "A reflectance is a flat surface's at normal incidence, and the colour is that of its mirror reflection in daylight. They and ε are means over polarisations. The film is free-standing and has that mean ε, and the sunlight is AM1.5G. The sphere is far smaller than the wavelength, and a value for a range is a mean over photon energy.", "The lowest plasmon is taken as the first energy at which ε₁ rises through zero with an ε₂ under 2, or under 5 if that zero is sharp. The strongest peak of energy loss can lie far higher. Over 8 eV ε₁ often grazes zero, so the plasmon can be many eV wide, and another zero could have counted. Its energy hasn't been tested against measurement."], "structure": {"cell": {"a": 5.968, "b": 9.579, "c": 6.998}, "sites": [["Y", "8f", 0, 0.1608, 0.4081], ["Ru", "8e", 0.25, 0.4024, 0.25], ["Al", "4a", 0, 0, 0]], "relaxed_in": "r²SCAN", "starting_structure": "a guess, made by putting other elements into another crystal's structure, and relaxing or resizing it with learned potentials"}, "values": {"unscreened_plasma_energy_of_free_electrons_eV": 3.1, "least_unscreened_plasma_energy_over_polarisations_eV": 2.88, "polarisation_of_plasmon_and_onset": "along b", "lowest_plasmon_eV": 13.19, "interband_onset_eV": null, "reflectance_percent": {"450 nm": 53, "550 nm": 50, "633 nm": 54, "650 nm": 55}, "permittivity_at_633_nm": {"ε1": -1.5, "ε2": 19}, "interband_ε2": {"0.5 eV": 50, "0.75 eV": 49, "1 eV": 39, "1.25 eV": 37, "1.5 eV": 27, "2 eV": 19, "3 eV": 15, "5 eV": 6.7}, "plasmonic_quality_−ε1/ε2_at_633_nm": 0.08, "colour_CIELAB": {"L*": 77, "a*": 2, "b*": -1, "C*": 3}, "sunlight_absorbed_by_an_opaque_piece_percent": 43, "daylight_through_a_10_nm_film_percent": 25, "width_of_hyperbolic_range_eV": 0.0, "absorption_of_a_small_sphere_in_water_um2_per_um3": {"400 to 700 nm": 15, "700 to 1350 nm": 4.9}, "mean_interband_ε2_from_800_to_2500_nm": 41}, "ground_state": {"method": "r²SCAN", "program": "dft", "energy_above_hull_meV_per_atom": 18, "magnetic_order": "none"}, "notes_on_the_results": {"notes": ["The free electrons' plasma energy is 3.10 eV (3.0 along a, 3.3 along b and 2.9 along c). The plasmon is given for light polarised along b, where the crystal conducts best. That polarisation's ε₁ first rises through zero at 0.46 eV, but with an ε₂ of 55 that is too damped to count as a plasmon. The lowest zero that is sharp, or has little loss, is the plasmon at 13.19 eV.", "For light polarised along b, the ε₂ of the transitions between bands is already over 1 at 0.3 eV, the lowest energy that is looked at, so no onset is given. A clear window, in which it stays under 1 just above the plasmon, is looked for only where the plasmon lies under 5 eV.", "At 633 nm, by axis, ε is −0.66 + 15i along a, 1.2 + 17i along b and −5.1 + 25i along c. Depending on the polarisation, it reflects 50% along a, 50% along b and 61% along c, a contrast of 11 points.", "The absorption of a small sphere of it in water has no strong, clear peak between 0.5 and 5 eV, but rises to 75 μm² per μm³ by 5 eV. The sphere's plasmon needs ε₁ near −3.5 and a small ε₂.", "From 1.84 eV to 3.29 eV, ε₁ is negative for one polarisation and positive for another, and that is the widest of several such stretches. But to count as hyperbolic it has to be larger in size than ε₂ in both, and no such range is 0.05 eV wide. Within that stretch it comes nearest at 2.49 eV, where ε is 4.2 + 14i along a, 4.1 + 19i along b and −5.9 + 20i along c.", "The remaining notes are on the crystal's structure and ground state.", "The crystal lies 18 meV per atom above another structure of this formula, one from OQMD in space group Immm."]}, "run_times": {"this_property": ["r²SCAN single point with independent-particle optics (10 atoms, 320 k-points, 80-point k-mesh for the optics, 156 bands, k·p interpolation between the k-points): 3.6 min on 4 vCPUs (Intel Xeon)."]}}